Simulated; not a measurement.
{"formula": "Y4SiBiSe2", "space_group": "P2/m", "property": "relaxed structure and formation energy", "method": {"name": "r²SCAN+rVV10", "program": "dft"}, "notes": ["A learned potential took the relaxation's first steps, and DFT finished it. No distortion of lower symmetry was looked for, except any that an order of spins or orbitals brings, so the crystal may be unstable against one.", "The values with spin–orbit coupling rest on a further run, with no atom moved. All the others leave it out.", "The hull is built from a list of measured and predicted phases of these elements, in the same method. Most of those were relaxed by a learned potential and then loosely by DFT, which in a few left the potential's cell as it was.", "In our tests the cohesive energies of 22 transition metals missed by 0.4 eV per atom on average, and a compound carries its elements' errors in proportion.", "Without spin–orbit coupling, which lowers free atoms of Tl, Pb, Bi and Po, the cohesive energy is too high.", "The states at the Fermi level are averaged over about 0.1 eV.", "A label such as Y1 counts that element's sites, in the structure's order.", "The formation energy is relative to hcp Y (ferromagnetic in r²SCAN+rVV10, unlike the real metal; the moments lower that metal by about 40 meV per Y atom), diamond Si, rhombohedral Bi and trigonal Se.", "Our list of phases has no other structure of this formula, so none was compared."], "values": {"formation_energy_eV_per_atom": -1.554, "energy_above_hull_meV_per_atom": 62, "cohesive_energy_eV_per_atom": 5.32, "band_gap_eV": 0.0, "states_at_fermi_level_per_eV_per_atom": 0.25, "unenhanced_sommerfeld_coefficient_mJ_per_K2_per_mol_of_atoms": 0.59, "density_g_per_cm3": 5.98, "volume_Å3_per_atom": 26.06, "magnetic_order": "none", "formation_energy_with_spin_orbit_eV_per_atom": -1.549, "band_gap_with_spin_orbit_eV": 0.0, "states_at_fermi_level_with_spin_orbit_per_eV_per_atom": 0.25, "dimensions_of_bonding": 3, "is_polar": false, "nearest_neighbours_Å": {"Y–Si": 2.87, "Y–Se": 2.91, "Y–Bi": 3.02}, "neighbours": {"Y1": "1 Si at 2.87 Å, 3 Se (2 at 2.91 and 1 at 3.07 Å) and 2 Bi at 3.02 Å", "Y2": "2 Si at 2.89 Å, 3 Se (1 at 2.92 and 2 at 3.04 Å) and 1 Bi at 3.02 Å", "Si": "6 Y (2 at 2.87 and 4 at 2.89 Å) [octahedron]", "Bi": "6 Y at 3.02 Å [octahedron, angles 86 to 94°]", "Se1": "6 Y (4 at 2.91 and 2 at 2.92 Å) [SeY₆ octahedron]", "Se2": "6 Y (4 at 3.04 and 2 at 3.07 Å) [SeY₆ octahedron]"}, "shortest_distances_of_other_pairs_Å": {"Y–Y": 3.99}, "lowest_mixture_of_other_formulas": [{"formula": "Y3SiSe2", "space_group": "Immm", "share_of_atoms": 0.75, "formation_energy_eV_per_atom": -1.775, "structure_is_by_analogy": true}, {"formula": "YBi", "space_group": "Fm-3m", "share_of_atoms": 0.25, "formation_energy_eV_per_atom": -1.141, "structure_is_from": "the Materials Project"}], "energy_above_that_mixture_meV_per_atom": 62}, "structure": {"cell": {"a": 7.217, "b": 4.186, "c": 7.32, "beta": 109.51}, "sites": [["Y", "2m", 0.2506, 0, 0.7679], ["Y", "2n", 0.2423, 0.5, 0.2334], ["Si", "1a", 0, 0, 0], ["Bi", "1f", 0, 0.5, 0.5], ["Se", "1e", 0.5, 0.5, 0], ["Se", "1g", 0.5, 0, 0.5]], "relaxed_in": "r²SCAN+rVV10", "before_relaxation": {"source": "a calculated one from the Alexandria database", "space_group": "P2/m", "cell": {"a": 7.261, "b": 4.205, "c": 7.363, "beta": 109.41}, "sites": [["Y", "2m", 0.2515, 0, 0.7693], ["Y", "2n", 0.2417, 0.5, 0.2322], ["Si", "1a", 0, 0, 0], ["Bi", "1f", 0, 0.5, 0.5], ["Se", "1e", 0.5, 0.5, 0], ["Se", "1g", 0.5, 0, 0.5]]}}, "notes_on_the_results": {"notes": ["Through its 3 Se, each Y shares edges with 3 Y, and corners with 9 Y (Y–Se–Y 87 to 180°). That count leaves out Si and Bi.", "No lower state came from starting with parallel spins."], "on_the_method": {"known_error": "On compounds with a large volume per atom in our tests, it missed measured formation enthalpies by 0.06 eV per atom and volumes by 1.7% on average. Its competing phases and elements may have used any of our builds. Put on one zero, their energies agreed within 0.13 meV per atom in nine of ten, but about one magnetic run in fifty ended in another state."}}, "run_times": {"relaxation_and_ground_state": ["The learned potential PET-MAD, first guess at the structure, which DFT may not use (8 atoms): 16 s on 4 vCPUs (Intel Xeon).", "r²SCAN+rVV10 single point, 2 runs (8 atoms): 13 s (48 k-points, spin-polarised) and 14 s (144 k-points, light settings) on 4 vCPUs (AMD EPYC).", "r²SCAN+rVV10 single point, 3 runs (8 atoms): from 6 s (144 k-points, spin-polarised, light settings) to 11 s (420 k-points) on 16 vCPUs (AMD EPYC), summing to 24 s.", "r²SCAN+rVV10 relaxation (8 atoms, 200 k-points, 5 steps): 13 s on 16 vCPUs (AMD EPYC).", "r²SCAN+rVV10 single point with band energies (8 atoms, 240 k-points, bands at 299 k-points): 13 s on 16 vCPUs (AMD EPYC).", "r²SCAN+rVV10 single point with density of states (8 atoms, 96 k-points, 768-point k-mesh for the density of states): 12 s on 16 vCPUs (AMD EPYC).", "r²SCAN+rVV10+SOC single point with density of states (8 atoms, 96 k-points, 768-point k-mesh for the density of states): 28 s on 16 vCPUs (AMD EPYC).", "Together these used 27 vCPU-minutes."]}}